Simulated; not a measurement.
{"formula": "GeSe", "space_group": "Pnma", "property": "permittivity and refractive index", "units": {}, "notes": ["The starting structure is a measured one from the Crystallography Open Database, with 8 atoms in the primitive cell.", "A method without structure_from relaxed the crystal itself. Its time sums all of its runs on this crystal, with any search of magnetic orders. A method with structure_from starts from that ground state, whose runs its time leaves out, and so does one with relaxed_again_from, which then relaxes the crystal by its own method. Runs on elements and free atoms, which many crystals share, are mostly left out too. Machines differ, so like runs' times can differ severalfold. K-points are counted before symmetry."], "notes_on_several_methods": [{"methods": ["B3LYP", "HSE06 in our DFT code, on the structure from HSE06", "HSE06+D3", "HSEsol", "PBE0", "r²SCAN0", "r²SCANh"], "note": "The force constants come from a coarser k-mesh than usual, and are corrected by the change that r²SCAN shows between the two."}], "caution": "Some of these results are doubtful; see the notes after them.", "calculated": {"the local density approximation": [{"method": "LDA", "program": "our DFT code", "structure_from": "LDA", "calculation": "the dielectric response", "qualified_as": {"refractive index": "of the electrons alone, at long wavelengths", "birefringence": "of the electrons alone, at long wavelengths; in size"}, "caution": "Some of these results are doubtful; see the notes after them.", "values": {"static permittivity": 37.8, "electronic permittivity": 22.2, "refractive index": 4.71, "birefringence": 0.291}, "details": {"static permittivity": "a mean over directions, with 36.2 along a, 45.9 along b and 31.3 along c of the calculated Pnma cell", "electronic permittivity": "a mean over directions, with 21.5 along a, 23.9 along b and 21.1 along c of the calculated Pnma cell", "refractive index": "a mean over directions, with 4.63 along a, 4.89 along b and 4.59 along c of the calculated Pnma cell"}, "vCPU_hours": 1.5, "longest_run": "Our DFT code, LDA DFPT Γ-point phonons, permittivity and Born charges with their ground state (8 atoms, 240 k-points, 5,280-point k-mesh for the field's response in a reduced basis): 5.5 min on 16 vCPUs (AMD EPYC)", "notes_on_the_results": {"notes": ["In LDA, whose gaps are usually too narrow, the least direct gap is only 0.65 eV, so the index and the figures that follow from it may be too large."]}}], "GGAs": [{"method": "BLYP", "program": "our DFT code", "structure_from": "BLYP", "calculation": "the dielectric response", "qualified_as": {"refractive index": "of the electrons alone, at long wavelengths", "birefringence": "of the electrons alone, at long wavelengths; in size"}, "caution": "Some of these results are doubtful; see the notes after them.", "values": {"static permittivity": 6.22, "electronic permittivity": 4.32, "refractive index": 2.08, "birefringence": 1.04}, "details": {"static permittivity": "a mean over directions, with 1.88 along a, 9.21 along b and 7.56 along c of the calculated Pnma cell", "electronic permittivity": "a mean over directions, with 1.84 along a, 5.76 along b and 5.36 along c of the calculated Pnma cell", "refractive index": "a mean over directions, with 1.35 along a, 2.4 along b and 2.31 along c of the calculated Pnma cell"}, "vCPU_hours": 0.39, "longest_run": "Our DFT code, BLYP DFPT Γ-point phonons, permittivity and Born charges with their ground state (8 atoms, 36 k-points, 144-point k-mesh for the field's response in a reduced basis, cell with vacuum): 88 s on 16 vCPUs (AMD EPYC)"}, {"method": "PBE", "program": "our DFT code", "structure_from": "PBE", "calculation": "the dielectric response", "qualified_as": {"refractive index": "of the electrons alone, at long wavelengths", "birefringence": "of the electrons alone, at long wavelengths; in size"}, "caution": "Some of these results are doubtful; see the notes after them.", "values": {"static permittivity": 22.1, "electronic permittivity": 14.3, "refractive index": 3.79, "birefringence": 0.306}, "details": {"static permittivity": "a mean over directions, with 18.3 along a, 27.1 along b and 20.9 along c of the calculated Pnma cell", "electronic permittivity": "a mean over directions, with 13.1 along a, 15.4 along b and 14.4 along c of the calculated Pnma cell", "refractive index": "a mean over directions, with 3.62 along a, 3.93 along b and 3.8 along c of the calculated Pnma cell"}, "vCPU_hours": 2.3, "longest_run": "Our DFT code, PBE DFPT Γ-point phonons, permittivity and Born charges with their ground state (8 atoms, 120 k-points, 1,440-point non-uniform k-mesh for the field's response in a reduced basis): 8.6 min on 16 vCPUs (AMD EPYC)", "notes_on_the_results": {"notes": ["In PBE, whose gaps are usually too narrow, the least direct gap is only 0.98 eV, so the index and the figures that follow from it may be too large."]}}, {"method": "PBEsol", "program": "our DFT code", "structure_from": "PBEsol", "calculation": "the dielectric response", "qualified_as": {"refractive index": "of the electrons alone, at long wavelengths", "birefringence": "of the electrons alone, at long wavelengths; in size"}, "caution": "Some of these results are doubtful; see the notes after them.", "values": {"static permittivity": 35.5, "electronic permittivity": 20.9, "refractive index": 4.57, "birefringence": 0.261}, "details": {"static permittivity": "a mean over directions, with 33.3 along a, 43.1 along b and 30 along c of the calculated Pnma cell", "electronic permittivity": "a mean over directions, with 20.2 along a, 22.5 along b and 20 along c of the calculated Pnma cell", "refractive index": "a mean over directions, with 4.49 along a, 4.74 along b and 4.48 along c of the calculated Pnma cell"}, "vCPU_hours": 2.3, "longest_run": "Our DFT code, PBEsol DFPT Γ-point phonons, permittivity and Born charges with their ground state (8 atoms, 240 k-points, 2,880-point k-mesh for the field's response in a reduced basis): 8.8 min on 16 vCPUs (AMD EPYC)", "notes_on_the_results": {"notes": ["In PBEsol, whose gaps are usually too narrow, the least direct gap is only 0.73 eV, so the index and the figures that follow from it may be too large."]}}, {"method": "PBEsol", "program": "our DFT code", "structure_from": "r²SCAN+rVV10", "calculation": "the electrons' response", "qualified_as": {"electronic permittivity": "on the structure from r²SCAN+rVV10", "refractive index": "on the structure from r²SCAN+rVV10, of the electrons alone, at long wavelengths", "birefringence": "on the structure from r²SCAN+rVV10, of the electrons alone, at long wavelengths; in size"}, "values": {"electronic permittivity": 15.2, "refractive index": 3.9, "birefringence": 0.139}, "details": {"electronic permittivity": "a mean over directions, with 14.8 along a, 15.9 along b and 15 along c of the calculated Pnma cell", "refractive index": "a mean over directions, with 3.85 along a, 3.98 along b and 3.87 along c of the calculated Pnma cell"}, "vCPU_hours": 0.52, "longest_run": "Our DFT code, PBEsol DFPT permittivity and Born charges with their ground state (8 atoms, 120 k-points, 288-point k-mesh for the field's response in a reduced basis): 1.9 min on 16 vCPUs (AMD EPYC)"}, {"method": "revPBE", "program": "our DFT code", "structure_from": "revPBE", "calculation": "the dielectric response", "qualified_as": {"refractive index": "of the electrons alone, at long wavelengths", "birefringence": "of the electrons alone, at long wavelengths; in size"}, "caution": "Some of these results are doubtful; see the notes after them.", "values": {"static permittivity": 11.0, "electronic permittivity": 6.91, "refractive index": 2.63, "birefringence": 1.47}, "details": {"static permittivity": "a mean over directions, with 2.57 along a, 17.4 along b and 12.9 along c of the calculated Pnma cell", "electronic permittivity": "a mean over directions, with 2.48 along a, 9.28 along b and 8.97 along c of the calculated Pnma cell", "refractive index": "a mean over directions, with 1.58 along a, 3.05 along b and 3 along c of the calculated Pnma cell"}, "vCPU_hours": 0.48, "longest_run": "Our DFT code, revPBE DFPT Γ-point phonons, permittivity and Born charges with their ground state (8 atoms, 100 k-points, 672-point k-mesh for the field's response in a reduced basis): 1.8 min on 16 vCPUs (AMD EPYC)", "notes_on_the_results": {"notes": ["In revPBE, whose gaps are usually too narrow, the least direct gap is only 1.46 eV, so the index and the figures that follow from it may be too large."]}}, {"method": "RPBE", "program": "our DFT code", "structure_from": "RPBE", "calculation": "the dielectric response", "qualified_as": {"refractive index": "of the electrons alone, at long wavelengths", "birefringence": "of the electrons alone, at long wavelengths; in size"}, "caution": "Some of these results are doubtful; see the notes after them.", "values": {"static permittivity": 9.01, "electronic permittivity": 6.26, "refractive index": 2.5, "birefringence": 1.15}, "details": {"static permittivity": "a mean over directions, with 3.02 along a, 13 along b and 11 along c of the calculated Pnma cell", "electronic permittivity": "a mean over directions, with 2.88 along a, 8.12 along b and 7.77 along c of the calculated Pnma cell", "refractive index": "a mean over directions, with 1.7 along a, 2.85 along b and 2.79 along c of the calculated Pnma cell"}, "vCPU_hours": 0.66, "longest_run": "Our DFT code, RPBE DFPT Γ-point phonons, permittivity and Born charges with their ground state (8 atoms, 48 k-points, 480-point k-mesh for the field's response in a reduced basis): 2.5 min on 16 vCPUs (AMD EPYC)"}], "GGAs with dispersion forces": [{"method": "PBE+D3", "program": "our DFT code", "structure_from": "PBE+D3", "calculation": "the dielectric response", "qualified_as": {"refractive index": "of the electrons alone, at long wavelengths", "birefringence": "of the electrons alone, at long wavelengths; in size"}, "caution": "Some of these results are doubtful; see the notes after them.", "values": {"static permittivity": 26.7, "electronic permittivity": 16.5, "refractive index": 4.07, "birefringence": 0.262}, "details": {"static permittivity": "a mean over directions, with 23.4 along a, 32.6 along b and 24 along c of the calculated Pnma cell", "electronic permittivity": "a mean over directions, with 15.6 along a, 17.7 along b and 16.3 along c of the calculated Pnma cell", "refractive index": "a mean over directions, with 3.95 along a, 4.21 along b and 4.03 along c of the calculated Pnma cell"}, "vCPU_hours": 2.2, "longest_run": "Our DFT code, PBE+D3 DFPT Γ-point phonons, permittivity and Born charges with their ground state (8 atoms, 120 k-points, 2,000-point non-uniform k-mesh for the field's response in a reduced basis): 8.1 min on 16 vCPUs (AMD EPYC)", "notes_on_the_results": {"notes": ["In PBE+D3, whose gaps are usually too narrow, the least direct gap is only 0.93 eV, so the index and the figures that follow from it may be too large."]}}, {"method": "revPBE+D3", "program": "our DFT code", "structure_from": "revPBE+D3", "calculation": "the dielectric response", "qualified_as": {"refractive index": "of the electrons alone, at long wavelengths", "birefringence": "of the electrons alone, at long wavelengths; in size"}, "caution": "Some of these results are doubtful; see the notes after them.", "values": {"static permittivity": 26.3, "electronic permittivity": 16.2, "refractive index": 4.03, "birefringence": 0.266}, "details": {"static permittivity": "a mean over directions, with 22.8 along a, 32.3 along b and 23.7 along c of the calculated Pnma cell", "electronic permittivity": "a mean over directions, with 15.3 along a, 17.4 along b and 16 along c of the calculated Pnma cell", "refractive index": "a mean over directions, with 3.91 along a, 4.17 along b and 4 along c of the calculated Pnma cell"}, "vCPU_hours": 1.9, "longest_run": "Our DFT code, revPBE+D3 DFPT Γ-point phonons, permittivity and Born charges with their ground state (8 atoms, 120 k-points, 2,000-point non-uniform k-mesh for the field's response in a reduced basis): 7.3 min on 16 vCPUs (AMD EPYC)", "notes_on_the_results": {"notes": ["In revPBE+D3, whose gaps are usually too narrow, the least direct gap is only 0.96 eV, so the index and the figures that follow from it may be too large."]}}], "meta-GGAs": [{"method": "r²SCAN", "program": "our DFT code", "structure_from": "r²SCAN+rVV10", "calculation": "the dielectric response", "qualified_as": {"refractive index": "of the electrons alone, at long wavelengths", "birefringence": "of the electrons alone, at long wavelengths; in size"}, "caution": "Some of these results are doubtful; see the notes after them.", "values": {"electronic permittivity": 12.7, "refractive index": 3.56, "birefringence": 0.19}, "details": {"electronic permittivity": "a mean over directions, with 12.1 along a, 13.5 along b and 12.5 along c of the calculated Pnma cell", "refractive index": "a mean over directions, with 3.48 along a, 3.67 along b and 3.53 along c of the calculated Pnma cell"}, "vCPU_hours": 1.5, "longest_run": "Our DFT code, r²SCAN DFPT permittivity and Born charges with their ground state (8 atoms, 120 k-points, 288-point k-mesh for the field's response in a reduced basis, 1,440-point k-mesh for the sum of the electric susceptibility): 3.1 min on 16 vCPUs (AMD EPYC)", "time_is_shared_with": ["r²SCAN+rVV10"], "notes_on_the_results": {"notes": ["In r²SCAN, whose gaps are usually too narrow, the least direct gap is only 1.03 eV, so the index and the figures that follow from it may be too large."]}}, {"method": "r²SCAN", "program": "our DFT code", "structure_from": "r²SCAN", "calculation": "the dielectric response", "qualified_as": {"refractive index": "of the electrons alone, at long wavelengths", "birefringence": "of the electrons alone, at long wavelengths; in size"}, "caution": "Some of these results are doubtful; see the notes after them.", "values": {"static permittivity": 16.1, "electronic permittivity": 11.1, "refractive index": 3.33, "birefringence": 0.249}, "details": {"static permittivity": "a mean over directions, with 13.6 along a, 18.9 along b and 15.7 along c of the calculated Pnma cell", "electronic permittivity": "a mean over directions, with 10.2 along a, 11.9 along b and 11.1 along c of the calculated Pnma cell", "refractive index": "a mean over directions, with 3.2 along a, 3.45 along b and 3.34 along c of the calculated Pnma cell"}, "vCPU_hours": 2.0, "longest_run": "Our DFT code, r²SCAN DFPT Γ-point phonons, permittivity and Born charges with their ground state (8 atoms, 120 k-points, 288-point k-mesh for the field's response in a reduced basis): 7.3 min on 16 vCPUs (AMD EPYC)", "notes_on_the_results": {"notes": ["In r²SCAN, whose gaps are usually too narrow, the least direct gap is only 1.12 eV, so the index and the figures that follow from it may be too large."]}}, {"method": "r²SCAN", "program": "our DFT code", "structure_from": "r²SCAN+D4", "calculation": "the dielectric response", "qualified_as": {"refractive index": "of the electrons alone, at long wavelengths", "birefringence": "of the electrons alone, at long wavelengths; in size"}, "caution": "Some of these results are doubtful; see the notes after them.", "values": {"electronic permittivity": 12.2, "refractive index": 3.49, "birefringence": 0.19}, "details": {"electronic permittivity": "a mean over directions, with 11.6 along a, 12.9 along b and 12 along c of the calculated Pnma cell", "refractive index": "a mean over directions, with 3.4 along a, 3.59 along b and 3.46 along c of the calculated Pnma cell"}, "vCPU_hours": 2.5, "longest_run": "Our DFT code, r²SCAN DFPT permittivity and Born charges with their ground state (8 atoms, 120 k-points, 1,440-point non-uniform k-mesh for the field's response in a reduced basis): 8.3 min on 16 vCPUs (AMD EPYC)", "time_is_shared_with": ["r²SCAN+D4"], "notes_on_the_results": {"notes": ["In r²SCAN, whose gaps are usually too narrow, the least direct gap is only 1.08 eV, so the index and the figures that follow from it may be too large."]}}, {"method": "r²SCAN+D3", "program": "our DFT code", "structure_from": "r²SCAN+D3", "calculation": "the dielectric response", "qualified_as": {"refractive index": "of the electrons alone, at long wavelengths", "birefringence": "of the electrons alone, at long wavelengths; in size"}, "caution": "Some of these results are doubtful; see the notes after them.", "values": {"static permittivity": 18.1, "electronic permittivity": 12.2, "refractive index": 3.49, "birefringence": 0.19}, "details": {"static permittivity": "a mean over directions, with 16.1 along a, 21 along b and 17 along c of the calculated Pnma cell", "electronic permittivity": "a mean over directions, with 11.6 along a, 12.9 along b and 12 along c of the calculated Pnma cell", "refractive index": "a mean over directions, with 3.41 along a, 3.6 along b and 3.47 along c of the calculated Pnma cell"}, "vCPU_hours": 2.7, "longest_run": "Our DFT code, r²SCAN+D3 DFPT Γ-point phonons, permittivity and Born charges with their ground state (8 atoms, 120 k-points, 1,440-point non-uniform k-mesh for the field's response in a reduced basis): 10 min on 16 vCPUs (AMD EPYC)", "notes_on_the_results": {"notes": ["In r²SCAN+D3, whose gaps are usually too narrow, the least direct gap is only 1.08 eV, so the index and the figures that follow from it may be too large."]}}, {"method": "r²SCAN+D4", "program": "our DFT code", "structure_from": "r²SCAN+D4", "calculation": "the dielectric response", "caution": "Some of these results are doubtful; see the notes after them.", "values": {"static permittivity": 18.0}, "details": {"static permittivity": "a mean over directions, with 16.1 along a, 21 along b and 17 along c of the calculated Pnma cell"}, "vCPU_hours": 2.5, "longest_run": "Our DFT code, r²SCAN DFPT permittivity and Born charges with their ground state (8 atoms, 120 k-points, 1,440-point non-uniform k-mesh for the field's response in a reduced basis): 8.3 min on 16 vCPUs (AMD EPYC)", "time_is_shared_with": ["r²SCAN"], "notes_on_the_results": {"notes": ["In r²SCAN, whose gaps are usually too narrow, the least direct gap is only 1.08 eV, so the index and the figures that follow from it may be too large."]}}, {"method": "r²SCAN+rVV10", "program": "our DFT code", "structure_from": "r²SCAN+rVV10", "calculation": "the dielectric response", "caution": "Some of these results are doubtful; see the notes after them.", "values": {"static permittivity": 19.1}, "details": {"static permittivity": "a mean over directions, with 17.2 along a, 22.4 along b and 17.7 along c of the calculated Pnma cell"}, "vCPU_hours": 1.5, "longest_run": "Our DFT code, r²SCAN DFPT permittivity and Born charges with their ground state (8 atoms, 120 k-points, 288-point k-mesh for the field's response in a reduced basis, 1,440-point k-mesh for the sum of the electric susceptibility): 3.1 min on 16 vCPUs (AMD EPYC)", "time_is_shared_with": ["r²SCAN"], "notes_on_the_results": {"notes": ["In r²SCAN, whose gaps are usually too narrow, the least direct gap is only 1.03 eV, so the index and the figures that follow from it may be too large."]}}, {"method": "r²SCAN+rVV10", "program": "VASP 6.6.1", "structure_from": "r²SCAN+rVV10", "calculation": "the dielectric response", "qualified_as": {"refractive index": "of the electrons alone, at long wavelengths", "birefringence": "of the electrons alone, at long wavelengths; in size"}, "notes": ["VASP calculated the response to a field from finite fields, and the vibrations at Γ from displacements in r²SCAN+rVV10, for the crystal as our DFT code relaxed it."], "values": {"static permittivity": 19.1, "electronic permittivity": 12.8, "refractive index": 3.57, "birefringence": 0.211}, "details": {"static permittivity": "a mean over directions, with 17.1 along a, 22.4 along b and 17.8 along c of the calculated Pnma cell", "electronic permittivity": "a mean over directions, with 12.1 along a, 13.6 along b and 12.6 along c of the calculated Pnma cell", "refractive index": "a mean over directions, with 3.47 along a, 3.68 along b and 3.55 along c of the calculated Pnma cell"}}, {"method": "r²SCAN+rVV10 with independent particles and r²SCAN+rVV10's gap", "program": "our DFT code", "structure_from": "r²SCAN+rVV10", "calculation": "an absorption spectrum", "qualified_as": {"electronic permittivity": "a mean over directions", "refractive index": "at long wavelengths; a mean over directions", "birefringence": "at long wavelengths; in size"}, "values": {"electronic permittivity": 13.4, "refractive index": 3.67, "birefringence": 0.0905}, "vCPU_hours": 0.31, "longest_run": "Our DFT code, r²SCAN+rVV10 single point with independent-particle optics (8 atoms, 100 k-points, 36 empty bands): 4.3 min on 4 vCPUs (Intel Xeon)"}], "hybrid functionals": [{"method": "B3LYP", "program": "our DFT code", "structure_from": "B3LYP", "calculation": "the dielectric response", "qualified_as": {"refractive index": "of the electrons alone, at long wavelengths", "birefringence": "of the electrons alone, at long wavelengths; in size"}, "caution": "Some of these results are doubtful; see the notes after them.", "values": {"static permittivity": 10.4, "electronic permittivity": 7.08, "refractive index": 2.66, "birefringence": 0.669}, "details": {"static permittivity": "a mean over directions, with 5.83 along a, 14 along b and 11.5 along c of the calculated Pnma cell", "electronic permittivity": "a mean over directions, with 5.04 along a, 8.48 along b and 7.72 along c of the calculated Pnma cell", "refractive index": "a mean over directions, with 2.24 along a, 2.91 along b and 2.78 along c of the calculated Pnma cell"}, "vCPU_hours": 11, "longest_run": "Our DFT code, B3LYP DFPT permittivity and Born charges with their ground state (8 atoms, 72 k-points): 8.5 min on 32 vCPUs (AMD EPYC)"}, {"method": "HSE06", "program": "our DFT code", "structure_from": "HSE06", "calculation": "the dielectric response", "qualified_as": {"refractive index": "of the electrons alone, at long wavelengths", "birefringence": "of the electrons alone, at long wavelengths; in size"}, "caution": "Some of these results are doubtful; see the notes after them.", "values": {"static permittivity": 18.0, "electronic permittivity": 11.6, "refractive index": 3.41, "birefringence": 0.263}, "details": {"static permittivity": "a mean over directions, with 15.2 along a, 21.6 along b and 17.2 along c of the calculated Pnma cell", "electronic permittivity": "a mean over directions, with 10.8 along a, 12.6 along b and 11.6 along c of the calculated Pnma cell", "refractive index": "a mean over directions, with 3.28 along a, 3.54 along b and 3.41 along c of the calculated Pnma cell"}, "vCPU_hours": 32, "longest_run": "Our DFT code, HSE06 DFPT permittivity and Born charges with their ground state (8 atoms, 216 k-points): 39 min on 32 vCPUs (Intel Xeon)"}, {"method": "HSE06", "program": "our DFT code", "structure_from": "r²SCAN+rVV10", "calculation": "the electrons' response", "qualified_as": {"electronic permittivity": "on the structure from r²SCAN+rVV10", "refractive index": "on the structure from r²SCAN+rVV10, of the electrons alone, at long wavelengths", "birefringence": "on the structure from r²SCAN+rVV10, of the electrons alone, at long wavelengths; in size"}, "caution": "Some of these results are doubtful; see the notes after them.", "values": {"electronic permittivity": 12.3, "refractive index": 3.5, "birefringence": 0.202}, "details": {"electronic permittivity": "a mean over directions, with 11.7 along a, 13.1 along b and 12 along c of the calculated Pnma cell", "refractive index": "a mean over directions, with 3.42 along a, 3.62 along b and 3.47 along c of the calculated Pnma cell"}, "vCPU_hours": 23, "longest_run": "Our DFT code, HSE06 DFPT permittivity and Born charges with their ground state (8 atoms, 216 k-points): 33 min on 32 vCPUs (Intel Xeon)"}, {"method": "HSE06+D3", "program": "our DFT code", "structure_from": "HSE06+D3", "calculation": "the dielectric response", "qualified_as": {"refractive index": "of the electrons alone, at long wavelengths", "birefringence": "of the electrons alone, at long wavelengths; in size"}, "caution": "Some of these results are doubtful; see the notes after them.", "values": {"static permittivity": 20.5, "electronic permittivity": 12.9, "refractive index": 3.59, "birefringence": 0.163}, "details": {"static permittivity": "a mean over directions, with 19.2 along a, 23.7 along b and 18.5 along c of the calculated Pnma cell", "electronic permittivity": "a mean over directions, with 12.5 along a, 13.7 along b and 12.5 along c of the calculated Pnma cell", "refractive index": "a mean over directions, with 3.54 along a, 3.7 along b and 3.53 along c of the calculated Pnma cell"}, "vCPU_hours": 17, "longest_run": "Our DFT code, HSE06 DFPT permittivity and Born charges with their ground state (8 atoms, 216 k-points): 20 min on 32 vCPUs (AMD EPYC)"}, {"method": "HSEsol", "program": "our DFT code", "structure_from": "HSEsol", "calculation": "the dielectric response", "qualified_as": {"refractive index": "of the electrons alone, at long wavelengths", "birefringence": "of the electrons alone, at long wavelengths; in size"}, "caution": "Some of these results are doubtful; see the notes after them.", "values": {"static permittivity": 23.0, "electronic permittivity": 14.2, "refractive index": 3.76, "birefringence": 0.184}, "details": {"static permittivity": "a mean over directions, with 21.5 along a, 27.1 along b and 20.4 along c of the calculated Pnma cell", "electronic permittivity": "a mean over directions, with 13.7 along a, 15.1 along b and 13.7 along c of the calculated Pnma cell", "refractive index": "a mean over directions, with 3.7 along a, 3.88 along b and 3.7 along c of the calculated Pnma cell"}, "vCPU_hours": 34, "longest_run": "Our DFT code, HSEsol DFPT permittivity and Born charges with their ground state (8 atoms, 216 k-points): 42 min on 32 vCPUs (Intel Xeon)"}, {"method": "PBE0", "program": "our DFT code", "structure_from": "PBE0", "calculation": "the dielectric response", "qualified_as": {"refractive index": "of the electrons alone, at long wavelengths", "birefringence": "of the electrons alone, at long wavelengths; in size"}, "caution": "Some of these results are doubtful; see the notes after them.", "values": {"static permittivity": 17.5, "electronic permittivity": 11.2, "refractive index": 3.35, "birefringence": 0.344}, "details": {"static permittivity": "a mean over directions, with 13.8 along a, 21.8 along b and 16.8 along c of the calculated Pnma cell", "electronic permittivity": "a mean over directions, with 9.99 along a, 12.3 along b and 11.3 along c of the calculated Pnma cell", "refractive index": "a mean over directions, with 3.16 along a, 3.5 along b and 3.36 along c of the calculated Pnma cell"}, "vCPU_hours": 21, "longest_run": "Our DFT code, PBE0 DFPT permittivity and Born charges with their ground state (8 atoms, 216 k-points): 18 min on 32 vCPUs (AMD EPYC)"}, {"method": "r²SCAN+rVV10 with independent particles and HSE06's gap", "program": "our DFT code", "structure_from": "r²SCAN+rVV10", "calculation": "an absorption spectrum", "qualified_as": {"electronic permittivity": "a mean over directions", "refractive index": "at long wavelengths; a mean over directions", "birefringence": "at long wavelengths; in size"}, "values": {"electronic permittivity": 12.4, "refractive index": 3.52, "birefringence": 0.0919}, "vCPU_hours": 1.4, "longest_run": "Our DFT code, r²SCAN+rVV10 single point with independent-particle optics (8 atoms, 100 k-points, 36 empty bands): 12 min on 4 vCPUs (Intel Xeon)"}, {"method": "r²SCAN0", "program": "our DFT code", "structure_from": "r²SCAN0", "calculation": "the dielectric response", "qualified_as": {"refractive index": "of the electrons alone, at long wavelengths", "birefringence": "of the electrons alone, at long wavelengths; in size"}, "caution": "Some of these results are doubtful; see the notes after them.", "values": {"static permittivity": 14.3, "electronic permittivity": 9.66, "refractive index": 3.11, "birefringence": 0.336}, "details": {"static permittivity": "a mean over directions, with 11.3 along a, 17.6 along b and 14.2 along c of the calculated Pnma cell", "electronic permittivity": "a mean over directions, with 8.56 along a, 10.6 along b and 9.79 along c of the calculated Pnma cell", "refractive index": "a mean over directions, with 2.93 along a, 3.26 along b and 3.13 along c of the calculated Pnma cell"}, "vCPU_hours": 28, "longest_run": "Our DFT code, r²SCAN0 DFPT permittivity and Born charges with their ground state (8 atoms, 192 k-points): 37 min on 32 vCPUs (Intel Xeon)"}, {"method": "r²SCANh", "program": "our DFT code", "structure_from": "r²SCANh", "calculation": "the dielectric response", "qualified_as": {"refractive index": "of the electrons alone, at long wavelengths", "birefringence": "of the electrons alone, at long wavelengths; in size"}, "caution": "Some of these results are doubtful; see the notes after them.", "values": {"static permittivity": 15.3, "electronic permittivity": 10.4, "refractive index": 3.23, "birefringence": 0.336}, "details": {"static permittivity": "a mean over directions, with 12.1 along a, 18.8 along b and 15.1 along c of the calculated Pnma cell", "electronic permittivity": "a mean over directions, with 9.26 along a, 11.4 along b and 10.6 along c of the calculated Pnma cell", "refractive index": "a mean over directions, with 3.04 along a, 3.38 along b and 3.26 along c of the calculated Pnma cell"}, "vCPU_hours": 13, "longest_run": "Our DFT code, r²SCANh DFPT permittivity and Born charges with their ground state (8 atoms, 192 k-points): 12 min on 32 vCPUs (AMD EPYC)"}], "GW and the Bethe–Salpeter equation": [{"method": "r²SCAN+rVV10 with independent particles and G₀W₀'s gap", "program": "our DFT code", "structure_from": "r²SCAN+rVV10", "calculation": "an absorption spectrum", "qualified_as": {"electronic permittivity": "a mean over directions", "refractive index": "at long wavelengths; a mean over directions", "birefringence": "at long wavelengths; in size"}, "notes": ["A shift to G₀W₀'s gap, with no excitons to draw the absorption back down, tends to make the index and its dispersion too low, most where the gap is wide."], "values": {"electronic permittivity": 11.9, "refractive index": 3.45, "birefringence": 0.0918}, "vCPU_hours": 14, "longest_run": "Our DFT code, G₀W₀@r²SCAN quasiparticle energies with their ground state (8 atoms, 96 k-points, 490 bands, 100 eV screening cutoff): 28 min on 16 vCPUs (AMD EPYC)"}]}, "notes_on_the_results": {"notes_on_several_methods": [{"methods": ["BLYP", "revPBE", "RPBE", "B3LYP"], "note": "Its relaxation moved far from the starting structure, so its bonding may differ from the real crystal's."}, {"methods": ["BLYP", "revPBE", "RPBE", "B3LYP"], "note": "The lowest frequency is too near zero to tell whether the crystal would distort, since for such a vibration a real one under 20 cm⁻¹ can't be told from an imaginary one."}, {"methods": ["BLYP", "revPBE", "RPBE", "B3LYP"], "note": "Its layers, chains or molecules are all but unbound in this functional, so its volume probably depends on where the relaxation stopped."}, {"methods": ["PBE", "PBE+D3", "revPBE+D3", "r²SCAN in our DFT code, on the structure from r²SCAN", "r²SCAN+D3"], "note": "The k-mesh may be coarse for the vibrations. It wasn't refined further, since a small error in their forces would change the static permittivity by under 4%."}, {"methods": ["PBE+D3", "revPBE+D3", "r²SCAN+D3", "HSE06+D3"], "note": "D3's coefficients change steeply with this crystal's size, which may have given it a false cell, energy, modulus or magnetic order."}, {"methods": ["B3LYP", "HSE06", "HSE06+D3", "HSEsol", "PBE0", "r²SCAN0", "r²SCANh"], "note": "The field's k-mesh was a little too coarse. So the response is corrected by two thirds of the change that r²SCAN shows from that mesh to a converged one, since HSE06's electronic permittivity changed by about that share in our tests."}]}}